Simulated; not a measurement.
{"formula": "HgCdTe2", "space_group": "P3m1", "property": "point defect", "of": {"defect": "Hg on Cd's site"}, "method": {"name": "DD-RSH-CAM supercell at one k-point, with the atoms held where r²SCAN+rVV10 left them after a search in PBEsol, and corrected for its size", "program": "VASP 6.6.1, with our DFT code for the band gap and the permittivities, and pydefect 0.10.1 for the correction", "known_error": "This sort of defect wasn't checked systematically, but donors' levels deeper than 0.1 eV were 0.4 eV from measured ones on average, and anion vacancies' 0.2 eV."}, "notes": ["Those differ slightly, which adds to the error of any difference between the runs, and can by itself fail a check.", "An electron that might trap itself beside it wasn't sought. Only the nearest neighbours are listed, so longer bonds may be left out.", "The remaining notes are on the crystal's structure and ground state.", "With spin–orbit coupling a gap in r²SCAN+rVV10 is usually too narrow, so it needn't be nearer the real one than the gap without."], "caution": "Some of these results are doubtful; see the notes after them.", "structure": {"cell": {"a": 4.606, "c": 7.556}, "sites": [["Hg", "1a", 0, 0, 0], ["Cd", "1b", "1/3", "2/3", 0.4985], ["Te", "1a", 0, 0, 0.3747], ["Te", "1b", "1/3", "2/3", 0.8731]], "relaxed_in": "r²SCAN+rVV10", "starting_structure": "a calculated one from the Open Quantum Materials Database"}, "values": {"host_band_gap_eV": 0.87, "stable_charges": [0], "transition_levels": []}, "ground_state": {"method": "r²SCAN+rVV10", "program": "our DFT code", "energy_above_hull_meV_per_atom": 9, "magnetic_order": "none"}, "notes_on_the_results": {"notes": ["Charges from +2 to −2 were calculated, in a supercell of 48 atoms whose images lie 11.9 Å apart. There, at one mean-value k-point, away from Γ, VASP relaxed 17 defect structures with PBEsol, and then, with r²SCAN+rVV10, the best at each charge that the defect held. A relaxation stops, often at its first step in the second functional, once it is predicted to gain under 4 meV more in the first or 8 meV in the second, and that gain is counted. One that runs out of steps may have up to 50 meV left. The size correction (after Kumagai and Oba) uses a static permittivity of 14.0 to 14.4 by axis, from our DFT code's perturbation theory with r²SCAN. That functional gives this crystal a direct gap of only 0.24 eV, so the permittivity is a rough one, from a coarse k-mesh that avoids the points of high symmetry.", "VASP then ran DD-RSH-CAM on one of the defect's structures and on the perfect cell, with the atoms held. Those are the states that were stable in r²SCAN or might become so, and the hybrid hasn't tested any other charge. The valence-band top is the perfect cell's highest level, moved by r²SCAN's step from its k-point to the true top, and the gap of 0.9 eV is DD-RSH-CAM's by our DFT code. Spin–orbit coupling is left out, and may narrow that gap by up to a few tenths of an eV. DD-RSH-CAM's share of exact exchange falls from 100% at short range to 9% at long range, which is the inverse of the crystal's electronic permittivity, and is half way between at 0.4 Å.", "The defect is neutral at every Fermi level, with no level found in the gap. No positive state was found to be stable in the gap. No negative state was found to be stable in the gap.", "Counting from the valence-band top, the study from r²SCAN+rVV10's energies, in HSE06's gap of 0.6 eV, has no level in the gap.", "At a charge of 0, it has 4 Te at 2.83 Å, where Cd had 4 Te at 2.82 Å.", "Another form of this crystal is 5 meV per atom lower, so this one may be unstable to a distortion that this supercell can't hold.", "The remaining notes are on the crystal's structure and ground state.", "In r²SCAN+rVV10, a gap as narrow as this crystal's is often half the real one, or less."]}, "run_times": {"this_property": ["Our DFT code, r²SCAN DFPT permittivity and Born charges with their ground state (4 atoms, 320 k-points, 1,183-point k-mesh for the density and further k-points of its own for the field's response): 22 s on 16 vCPUs (AMD EPYC).", "Our DFT code, RPA@r²SCAN dielectric matrix at one q-point with its ground state (4 atoms, 4 k-points, 1,246 empty bands, 150 eV screening cutoff): 8 s on 16 vCPUs (AMD EPYC).", "Our DFT code, DD-RSH-CAM single point (4 atoms, 144 k-points): 42 s on 16 vCPUs (AMD EPYC).", "Our DFT code, DD-RSH-CAM's screened stand-in single point with band energies (4 atoms, 144 k-points, bands at 4 k-points): 67 s on 16 vCPUs (AMD EPYC).", "Our DFT code, r²SCAN single point, 2 runs (4 atoms): 4 s (75 k-points) and 8 s (320 k-points) on 4 vCPUs (AMD EPYC).", "Our DFT code, r²SCAN single point with band energies, 4 runs (4 atoms, 196 k-points): from 7 s (bands at 7 k-points) to 11 s (bands at 117 k-points) on 4 vCPUs (AMD EPYC), summing to 35 s.", "Our DFT code, HSE06 single point (4 atoms, 144 k-points): 26 s on 16 vCPUs (AMD EPYC).", "Our DFT code, HSE06 single point with band energies (4 atoms, 144 k-points, bands at 4 k-points): 45 s on 16 vCPUs (AMD EPYC).", "Our DFT code, r²SCAN DFPT permittivity and Born charges with their ground state (4 atoms, 75 k-points): 2.5 min on 4 vCPUs (AMD EPYC).", "Our DFT code, r²SCAN DFPT Γ-point phonons with their ground state (4 atoms, 75 k-points): 6.7 min on 4 vCPUs (AMD EPYC).", "pydefect, finite-size charge corrections, 14 runs: 2 to 4 s each on 4 vCPUs, summing to 35 s.", "Its runs, timed or not, include those on the perfect crystal, and the semilocal search for the defect's structures."]}}